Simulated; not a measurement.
{"formula": "Rb3TlCe2Se6", "space_group": "C2/m", "property": "electric field gradients and quadrupole couplings", "method": {"name": "r²SCAN+rVV10", "program": "dft", "known_error": "In our tests on 74 crystals, 83 quadrupole couplings of various elements lay typically 10% from the measured ones, and within 25% four times in five, though small ones can be far off."}, "notes": ["The gradients are for atoms at rest. Vzz is the tensor's principal value of largest size. A coupling is the size of eQVzz/h, for the isotope's tabulated quadrupole moment Q (Stone, IAEA, INDC(NDS)-0833, 2021). A site's number counts its element's sites in the structure's order.", "Spin–orbit coupling is left out, which can move the gradients at and beside Tl and Ce. In our tests it moved some heavy elements' by next to nothing, and Bi's in Bi₂Se₃ by over half.", "We haven't compared a gradient at Tl with measurement, so the known error doesn't cover it.", "The remaining notes are on the crystal's structure and ground state.", "r²SCAN leaves the 4f electron of trivalent Ce at the Fermi level, which can make an insulator a metal. A partly filled 4f shell has several states in r²SCAN, and a calculation can end in one that is up to 0.1 eV per atom above the lowest.", "Without spin–orbit coupling, a narrow gap in r²SCAN+rVV10 of a compound of Sb, Te, Hg or Tl can be too wide as well as too narrow."], "caution": "The crystal's structure or ground state is in some doubt; see the notes after the results.", "structure": {"cell": {"a": 7.648, "b": 13.169, "c": 8.158, "beta": 107.95}, "sites": [["Rb", "2a", 0, 0, 0], ["Rb", "4g", 0, 0.3482, 0], ["Tl", "2d", 0, 0.5, 0.5], ["Ce", "4h", 0, 0.1683, 0.5], ["Se", "4i", 0.1985, 0, 0.6962], ["Se", "8j", 0.2465, 0.1847, 0.2959]], "relaxed_in": "r²SCAN+rVV10", "starting_structure": "a calculated one from the Alexandria database"}, "values": {"sites": {"Rb1": {"Vzz_1e21_V_per_m2": -5.91, "asymmetry": 0.3, "Vzz_axis": "at 21° to its shortest bond (to Se)", "isotope": "87Rb", "quadrupole_coupling_size_MHz": 19.1, "highest_NQR_line_MHz": 9.68}, "Rb2": {"Vzz_1e21_V_per_m2": -4.77, "asymmetry": 0.07, "Vzz_axis": "at 41° to its shortest bond (to Se)", "isotope": "87Rb", "quadrupole_coupling_size_MHz": 15.4, "highest_NQR_line_MHz": 7.7}, "Tl": {"Vzz_1e21_V_per_m2": 4.89, "asymmetry": 0.45}, "Ce": {"Vzz_1e21_V_per_m2": null}, "Se1": {"Vzz_1e21_V_per_m2": 2.44, "asymmetry": 0.32}, "Se2": {"Vzz_1e21_V_per_m2": 2.27, "asymmetry": 0.13}}}, "ground_state": {"method": "r²SCAN+rVV10", "program": "dft", "energy_above_hull_meV_per_atom": 27, "magnetic_order": "none"}, "notes_on_the_results": {"notes": ["In 10²¹ V/m², Vzz comes out as +3.3 (asymmetry 0.32) at Ce. That isn't given as a value, since the f shell may be partly filled, and this calculation can't be relied on for which of its orbitals are filled.", "The remaining notes are on the crystal's structure and ground state.", "Its Ce comes out tetravalent, with no moment, which is doubtful in a compound without N, O, F or Cl: in our tests Ce was trivalent in all 30 such compounds that had a gap and a measured structure, though most of their formulas ask for that. So the real crystal, if it exists, may have moments on Ce, and then a narrower gap or none, whatever the method's usual error."]}, "run_times": {"this_property": ["r²SCAN+rVV10 single point with electric field gradients (12 atoms, 96 k-points): 41 s on 16 vCPUs (Intel Xeon)."]}}